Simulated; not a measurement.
{"formula": "DyCuGe", "space_group": "P6_3mc", "property": "surface energy and work function", "of": {"face": "(1 0 -1 0)", "termination": "CuGe, with 2 Dy at 1.22 Å beneath it as cut"}, "method": {"name": "r²SCAN on a slab", "program": "our DFT code", "known_error": "In our r²SCAN tests, work functions were 0.2 eV too low on average and up to 0.7 (37 faces of 16 crystals), and five elements' mean surface energies within 21% of measurement; compounds' are untested."}, "notes": ["The surface stress is rough: in our test on one face of a metal, it went from 0.8 to 1.9 N/m with the mesh and the thickness.", "The slab is bare and stoichiometric. A learned potential (PET-OMat) chose its cut and starting positions, from which r²SCAN relaxed it. A reconstruction may have been missed, and no other thickness was tried.", "The remaining notes are on the crystal's structure and ground state.", "Dy is calculated as trivalent, with its 4f electrons held in the core, so their moment and levels are left out. Its PAW file is pslibrary's, regenerated with an added f projector that was set by agreement with VASP."], "values": {"surface_energy_J_per_m2": 1.83, "work_function_eV": 4.37, "tensile_surface_stress_averaged_over_directions_N_per_m": 0.8, "outer_atoms_move_out_from_slab_middle_A": {"Cu": -0.14, "Ge": -0.06}}, "structure": {"cell": {"a": 4.212, "c": 7.305}, "sites": [["Dy", "2a", 0, 0, 0], ["Cu", "2b", "1/3", "2/3", 0.2231], ["Ge", "2b", "1/3", "2/3", 0.7708]], "relaxed_in": "r²SCAN", "starting_structure": "a calculated one from the Materials Project", "slab": {"atoms": 24, "thickness_A": 14.6, "surface_cell": {"a": 4.21, "b": 7.3, "gamma": 90.0}}}, "ground_state": {"method": "r²SCAN", "program": "our DFT code", "energy_above_hull_meV_per_atom": 0, "magnetic_order_without_4f_moments": "none"}, "notes_on_the_results": {"notes": ["Relaxing forms new Cu–Ge bonds of 2.51 Å in place of severed ones.", "The cut breaks 13.0 Cu–Ge (2.46 Å), 13.0 Dy–Cu (2.93 to 3.16 Å) and 13.0 Dy–Ge (2.95 to 3.14 Å) bonds per nm², for the two new faces together.", "Another cut of this face gives 1.81 J/m²."]}, "run_times": {"this_property": ["The learned potential PET-OMat, first guess at the structure, which DFT may not use (6 atoms): 12 s on 4 vCPUs (AMD EPYC).", "The learned potential PET-OMat, screening and relaxations of candidate slabs, 3 runs (at most 112 atoms): from 41 s (1 face) to 4.4 min (13 faces) on 16 vCPUs (AMD EPYC), summing to 5.9 min.", "Our DFT code, r²SCAN relaxation in a fixed cell, 5 runs (cell with vacuum): from 17 s (12 atoms, 81 k-points, 6 steps) to 2.3 min (30 atoms, 36 k-points, 10 steps) on 16 vCPUs (AMD EPYC), summing to 5.0 min.", "Our DFT code, r²SCAN single point, 5 runs: from 30 s (12 atoms, 936 k-points) to 2.0 min (24 atoms, 104 k-points, cell with vacuum) on 16 vCPUs, summing to 5.3 min.", "Our DFT code, r²SCAN single point, 4 runs: from 21 s (6 atoms, 1,521 k-points) to 86 s (6 atoms, 1,872 k-points) on 4 vCPUs (AMD EPYC), summing to 4.2 min.", "Together these used 4.6 vCPU-hours.", "These runs were for 5 cuts of its faces together."]}}